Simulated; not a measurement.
{"formula": "CdIn2TiO6", "space_group": "R3", "property": "effective masses", "method": {"name": "r²SCAN without spin–orbit coupling or phonons, as the bare bands' conductivity masses, averaged over each edge's carriers at 300 K", "program": "The DFT code and BoltzTraP2 26.3.1", "known_error": "In our tests against HSE06 with spin–orbit coupling, r²SCAN's mean masses were 8% off for the electrons of 12 semiconductors and 13% off for the holes of nine, which were mostly too light."}, "notes": ["A carrier's mass is the harmonic mean over directions.", "The distance to the next band is the least at one k-point, among the states within 0.1 eV of the edge.", "Coordinates of k are in the reciprocal axes of the conventional cell.", "The remaining notes are on the crystal's structure and ground state.", "The gap in r²SCAN is typically 20 to 30% too narrow, by our tests."], "values": {"electron_mass_mₑ": 0.37, "electron_masses_by_direction_mₑ": {"in the ab plane": 0.33, "along c": 0.47}, "electron_density_of_states_mass_mₑ": 0.36, "effective_density_of_conduction_states_at_300_K_per_cm3": 5.5e+18, "conduction_bottom_at": "Γ", "distance_to_the_next_conduction_band_eV": 0.77, "hole_mass_mₑ": 1.8, "hole_masses_by_direction_mₑ": {"in the ab plane": 1.5, "along c": 2.6}, "hole_density_of_states_mass_mₑ": 3.2, "effective_density_of_valence_states_at_300_K_per_cm3": 1.4e+20, "valence_top_at": "near k = (0, 0, 1)", "distance_to_the_next_valence_band_eV": 0.0}, "structure": {"cell": {"a": 5.431, "c": 14.451}, "sites": [["Cd", "3a", 0, 0, 0], ["In", "3a", 0, 0, 0.2214], ["In", "3a", 0, 0, 0.7255], ["Ti", "3a", 0, 0, 0.5148], ["O", "9b", 0.0284, 0.3389, 0.1233], ["O", "9b", 0.0641, 0.6827, 0.28]], "relaxed_in": "r²SCAN", "starting_structure": "a calculated one from the Alexandria database"}, "ground_state": {"method": "r²SCAN", "program": "dft", "energy_above_hull_meV_per_atom": 54, "magnetic_order": "none"}, "run_times": {"this_property": ["r²SCAN single point with band energies, 2 runs (10 atoms, 98 k-points): 9 s (bands at 1 k-point) and 19 s (bands at 74 k-points) on 4 vCPUs (Intel Xeon).", "r²SCAN single point with band energies, 4 runs (10 atoms, 98 k-points): from 12 s (bands at 320 k-points) to 26 s (bands at 292 k-points) on 16 vCPUs (Intel Xeon), summing to 77 s.", "BoltzTraP2, band interpolation and Boltzmann transport (10 atoms, 3 bands, 597 irreducible k-points): 7 s on 4 vCPUs (AMD EPYC).", "Together these used 23 vCPU-minutes."]}}